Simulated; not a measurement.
{"formula": "LaMnGe2", "space_group": "P2_1/m", "property": "magnetic moments under pressure", "method": {"name": "r²SCAN, from cells of slightly less and more volume with the shape and atoms relaxed, at 0 K", "program": "dft", "known_error": "In our tests of r²SCAN on three strongly magnetic metals, the net moment's fall with pressure was within 12% of the measured one in two of them, but three times too small in YFe₂, and in 29 crystals whose d ln m/d ln V was 1 or more, another meta-GGA found no magnetic order in half, and typically differed by a factor of two in the rest."}, "notes": ["The remaining notes are on the crystal's structure and ground state.", "A non-collinear magnetic order, of which none was calculated, may be lower.", "r²SCAN can give a metal moments that are too large, or that the real one lacks, and can choose the wrong order."], "values": {"log_moment_slope_with_log_volume": 0.71, "hydrostatic_bulk_modulus_GPa": 70.8}, "structure": {"cell": {"a": 4.57, "b": 4.424, "c": 8.746, "beta": 104.34}, "sites": [["La", "2e", 0.0999, 0.25, 0.2091], ["Mn", "2e", 0.3422, 0.25, 0.6284], ["Ge", "2e", 0.465, 0.25, 0.9217], ["Ge", "2e", 0.7795, 0.25, 0.5065]], "relaxed_in": "r²SCAN", "starting_structure": "a calculated one from the Alexandria database"}, "ground_state": {"method": "r²SCAN", "program": "dft", "energy_above_hull_meV_per_atom": 66, "magnetic_order": "antiferromagnetic"}, "notes_on_the_results": {"notes": ["With 2% less and more volume (steps of 0.02 in ln V), and the shape and atoms relaxed, in the same magnetic order, the pressure changes by +1.48 and −1.35 GPa, which is a bulk modulus of 70.8 GPa. Each 1% of volume changes a by 0.37%, b by 0.42% and c by 0.22%, and the angles too.", "The integral of the spin density's size, which is 1.05 μB per atom, changes by −1.43% when squeezed and by +1.42% when stretched, so d ln m/d ln V is 0.71.", "The remaining notes are on the crystal's structure and ground state.", "The crystal's relaxation began in space group Cmcm with 8 atoms in the primitive cell, and didn't keep that symmetry.", "Another structure of this formula, one from Alexandria in space group Pnma, lies 18 meV per atom below the crystal."]}, "run_times": {"this_property": ["r²SCAN relaxation in a fixed cell, 7 runs (16 atoms, 294 k-points, spin-polarised): from 57 s (2 steps) to 82 s (4 steps) on 16 vCPUs (AMD EPYC), summing to 8.4 min."]}}